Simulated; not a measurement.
{"formula": "Fe3CoAs8", "space_group": "P2/m", "property": "orbital make-up of the electronic states", "method": {"name": "r²SCAN, with Löwdin's projections of the states", "program": "our DFT code", "known_error": "In our tests on 61 crystals, our DFT code and VASP agreed within 0.05 eV on a centre and 1 point on a share nine times in ten, but another choice of orbitals often changes a share by 10 to 60% of itself, and typically moves a centre by 0.1 eV, or by 0.3 for an early metal's d and 0.7 for a metal's p."}, "notes": ["Our DFT code projects the states on free atoms' orbitals, made orthogonal by Löwdin's method, and our own script averages over energy, so counts and shares are approximate.", "A shell's centre is the mean energy of the middle 80% of its filled states, over all its element's atoms, and its marks are the means around their 10% and 90% points. Its count includes its share of the bonds, so a formally empty shell has one too.", "Energies are from the Fermi level, and states are counted down to −12 eV, or −17 for As 4s and As 4p. A shell may have gaps between its marks, so its centre is a mean and needn't be a level. Weight in a distant band can pull a mark far out, and the centre too.", "Densities of states are of both spins, and are converged to about 5%, except beside narrow peaks and in dips. Those at the Fermi level are averaged over about 0.1 eV, so beside a steep edge they take in its tail.", "The rest of the states lies in shells that aren't named, such as most elements' outer s, or in no orbital, as between the atoms. Most metals' empty p shells aren't projected on, so their neighbours' counts and shares take in part of that weight.", "The remaining notes are on the crystal's structure and ground state.", "r²SCAN puts the magnetic metals Cr, Fe and Co too low in energy beside many of their compounds, so one that has been made can seem unstable, most of all where that element is among its competing phases.", "r²SCAN can give a metal moments that are too large, or that the real one lacks, and can choose the wrong order."], "caution": "The crystal's structure or ground state is in some doubt; see the notes after the results.", "values": {"filled_shells": {"Fe 3d": {"electrons_per_atom": 7.0, "centre_eV": -2.04, "lower_mark_eV": -4.3, "upper_mark_eV": -0.8}, "Co 3d": {"electrons_per_atom": 7.9, "centre_eV": -2.46, "lower_mark_eV": -4.4, "upper_mark_eV": -1.4}, "As 4s": {"electrons_per_atom": 1.7, "centre_eV": -11.37, "lower_mark_eV": -13.9, "upper_mark_eV": -6.5}, "As 4p": {"electrons_per_atom": 3.4, "centre_eV": -3.96, "lower_mark_eV": -8.3, "upper_mark_eV": -1.5}}, "states_at_the_fermi_level_per_eV_per_atom": 0.12, "mean_states_per_eV_per_atom_in_ranges_from_the_fermi_level": {"−1.5 to 0 eV": 0.63, "−0.3 to 0 eV": 0.096, "0 to 0.3 eV": 0.2, "0 to 1.5 eV": 0.44}, "shares_at_the_fermi_level_percent": {"Fe 3d": 44, "As 4p": 39, "Co 3d": 9, "As 4s": 5, "the rest": 2}, "states_at_the_fermi_level_per_eV_per_atom_of_its_element": {"Fe 3d": 0.22, "Co 3d": 0.13, "As 4s": 0.009, "As 4p": 0.072}}, "structure": {"cell": {"a": 5.225, "b": 2.943, "c": 11.924, "beta": 90.1}, "sites": [["Fe", "1a", 0, 0, 0], ["Fe", "2n", 0.4988, 0.5, 0.749], ["Co", "1c", 0, 0, 0.5], ["As", "2m", 0.1788, 0, 0.3169], ["As", "2m", 0.1797, 0, 0.819], ["As", "2n", 0.3212, 0.5, 0.0684], ["As", "2n", 0.3211, 0.5, 0.5684]], "relaxed_in": "r²SCAN", "starting_structure": "a guess, made by putting other elements into another crystal's structure, and relaxing or resizing it with learned potentials"}, "ground_state": {"method": "r²SCAN", "program": "our DFT code", "energy_above_hull_meV_per_atom": 6, "magnetic_order": "ferrimagnetic"}, "notes_on_the_results": {"notes": ["Within 1.5 eV of the Fermi level the density of states, per eV and atom and averaged over about 0.1 eV, is highest (1.25) at the lower end of that range. Within 1.5 eV of the Fermi level it is lowest (0.081) at −0.35 eV.", "The remaining notes are on the crystal's structure and ground state.", "In its magnetic order, a distortion shifts atoms by up to 0.01 Å, which is averaged out in the structure that is given."]}, "run_times": {"this_property": ["Our DFT code, r²SCAN single point with density of states (24 atoms, 126 k-points, 936-point k-mesh for the density of states, spin-polarised): 10 min on 16 vCPUs (AMD EPYC)."]}}